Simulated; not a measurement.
{"material": "amorphous SiO₂/largely crystalline HfO₂ with an oxide layer of 50% Li and 50% Sr", "family": "dipole layers between amorphous silica and largely crystalline hafnia", "design": {"dopant": "Sr", "codopant": "Li", "share": 50}, "added_cations_1e14_per_cm2": {"Li": 3.63, "Sr": 3.63}, "method": "Learned potentials made this structure. NEP89 quenched the two films, and PET-MAD relaxed them, and then, with every mass set to 25 u, melted the middle of the stack at 5000 K, held it at 3200 K for 4.5 ps, cooled it to 1400 K in 9 ps and then to 100 K, and relaxed it. r²SCAN at 500 eV (PAW, Γ point, dipole correction) then relaxed it for up to 12 steps, towards 0.12 eV/Å. Atoms tagged 0 stayed where the potentials put them, and those tagged 2 moved as one body. The undoped stacks' and crystalline oxides' values were calculated beforehand in the DFT code, with the same PAW files. A threshold shift is the vacuum step of a blank, which is the same stack with a layer of HfO₂, less this stack's.", "check_against_measurements": "This method missed its check: for six elements, differences between mean shifts were 0.32 V off, where 0.25 was allowed and predicting no change gives 0.44. That supports a large change's direction, and not its size. The other quantities are unchecked. No measured shift was compared for Li. Measured with Sr alone, in other stacks: the most negative of five caps of unknown dose (Kirsch et al., Applied Physics Letters, 2008), whose shifts were 0.25 to 0.6 V in size (Sivasubramani et al., VLSI Symposium 2007).", "limits": "There is no silicon channel, gate metal or fixed charge, and the layer was put at the interface by hand. The potentials have no explicit long-range electrostatics. PET-MAD's energies favour large dipoles more than r²SCAN's do, so it probably exaggerates differences between layers. The slab's free faces can set its gap. The melt's height is fixed by an assumed volume for each oxide, which the added thickness mostly repeats.", "note": "This is one small glass. Its step scatters from glass to glass by 0.6 to 1.2 V, depending on the layer, so only the mean of many is a prediction. A state's shares are as the DFT code divides it among the atoms, and another division would give other shares.", "zero_of_the_shifts": "The blank only adds HfO₂ to HfO₂, which should shift nothing, yet its vacuum step lies 0.26 ± 0.05 V from that of the stack with no layer, for an unknown cause. So the zero of these shifts is unsure by about that much, and those from the blank were mostly more negative than the measured ones.", "threshold_shift_of_all_cells_V": {"mean": -0.884, "standard_error": 0.082, "cells": 128, "mean_from_the_stack_with_no_layer": -0.619}, "r2SCAN": {"vacuum_step_hafnia_less_silica_eV": -1.768, "slab_gap_eV": 3.374, "highest_filled_state_shares": {"O": 0.93, "Si": 0.02, "Hf": 0.0, "Sr": 0.03, "Li": 0.02}, "lowest_empty_state_shares": {"O": 0.39, "Si": 0.0, "Hf": 0.6, "Sr": 0.0, "Li": 0.0}, "threshold_shift_V": 0.079, "largest_force_left_eV_per_angstrom": 0.101, "dopants": {"Li": {"effective_coordination_number": 2.57, "oxygen_bond_angstrom": 1.92, "share_of_its_oxygens_on_Si": 0.67, "share_of_its_oxygens_on_Hf": 0.44}, "Sr": {"effective_coordination_number": 4.57, "oxygen_bond_angstrom": 2.522, "share_of_its_oxygens_on_Si": 0.73, "share_of_its_oxygens_on_Hf": 0.4}}, "Si_O_Si_bridges": 41, "oxygens_on_one_Si": 14, "O_O_bonds": 0}, "structure_from_the_learned_potentials": {"cell_angstrom": [10.5, 10.5, 28.0], "elements": "O O O O O O O O O Si O O Si Si O Si Si Si O O O O O O O Si O O O O O Si O O O O O O O O O O Si Si Si O Si O O O Si O O O Si Si O O Si Si Si O Si O Si Si O O Si O Si Si O Hf O O O O O O O Hf Hf O O O Hf Hf O Hf O O O Hf Hf O Hf O O O Hf O O O O O O Hf O O O O Hf O O Hf O Hf Hf O O O O Hf O Hf O O O O O Hf O Hf Hf O Hf Hf O Hf O Hf O O O Sr O Sr Li O Sr Sr O O O Li Li Li", "tags": "10010001001010111010110111011000110111100011001000000010111011111011000022212112122111212112221111111212121121222111112212211211122222122122212211111111111111", "positions_angstrom": [[3.892, 2.355, 16.005], [7.977, 2.748, 6.748], [0.426, 9.484, 7.33], [0.024, 1.277, 13.493], [2.584, 2.646, 5.62], [4.185, 0.449, 6.081], [9.515, 9.741, 5.143], [2.014, 7.386, 11.514], [2.039, 4.202, 7.646], [7.746, 1.691, 7.943], [0.591, 9.63, 15.185], [6.371, 1.012, 7.486], [2.248, 0.537, 9.389], [0.568, 9.525, 5.704], [5.405, 4.565, 13.435], [5.246, 4.868, 9.527], [1.905, 5.73, 11.475], [9.56, 9.828, 8.118], [6.475, 10.455, 9.997], [1.297, 8.131, 5.206], [8.72, 6.382, 9.839], [3.818, 0.233, 9.677], [8.597, 4.931, 5.506], [10.106, 8.064, 11.52], [7.586, 2.204, 9.488], [2.597, 1.476, 15.775], [0.085, 3.268, 6.118], [6.763, 5.517, 15.4], [7.421, 8.044, 11.273], [8.351, 9.051, 7.362], [9.152, 0.88, 7.948], [5.559, 10.349, 6.739], [2.575, 0.584, 14.389], [0.814, 4.857, 12.248], [2.138, 6.81, 7.382], [1.716, 1.801, 10.187], [1.468, 9.656, 10.005], [6.183, 1.71, 11.97], [1.75, 5.435, 9.847], [9.245, 4.48, 8.09], [2.243, 1.184, 7.772], [7.773, 6.522, 7.457], [8.852, 7.89, 10.498], [5.908, 7.432, 11.237], [9.147, 3.828, 6.582], [1.614, 5.299, 5.323], [6.717, 4.173, 14.43], [8.038, 7.598, 5.121], [1.598, 0.23, 5.37], [6.657, 4.666, 8.717], [1.607, 3.85, 6.128], [4.051, 5.562, 8.64], [10.165, 6.702, 6.486], [6.602, 9.758, 5.6], [7.158, 1.218, 10.799], [1.216, 6.734, 6.047], [2.371, 0.387, 17.04], [3.539, 6.479, 14.431], [5.109, 9.771, 9.534], [2.69, 1.112, 6.203], [4.382, 5.844, 13.23], [3.406, 5.331, 12.025], [1.106, 8.726, 11.345], [5.81, 5.992, 10.58], [1.01, 0.097, 13.918], [8.066, 5.465, 8.638], [4.658, 3.546, 10.135], [9.294, 9.133, 9.541], [8.619, 6.443, 6.084], [5.19, 9.317, 7.971], [2.451, 5.576, 8.394], [8.099, 9.102, 5.75], [5.623, 4.051, 21.062], [4.154, 7.551, 22.449], [2.858, 2.304, 22.824], [4.265, 2.424, 18.654], [5.3, 9.301, 22.875], [6.488, 4.028, 17.538], [1.743, 2.288, 19.216], [8.153, 4.052, 20.872], [6.957, 2.197, 19.179], [6.74, 5.801, 21.353], [1.489, 2.304, 21.35], [10.12, 0.432, 17.723], [0.026, 6.076, 15.663], [1.584, 4.215, 17.442], [1.491, 9.303, 21.347], [0.529, 5.999, 17.552], [0.052, 2.301, 22.876], [3.458, 0.39, 18.837], [9.467, 5.671, 18.811], [2.859, 9.306, 22.822], [2.857, 5.807, 22.823], [4.154, 0.551, 22.452], [8.195, 3.975, 18.689], [9.46, 2.411, 19.199], [3.048, 4.025, 18.807], [8.552, 0.879, 11.517], [7.436, 9.327, 19.029], [6.358, 2.771, 15.2], [6.251, 9.344, 16.911], [2.904, 7.553, 20.865], [4.853, 7.788, 17.117], [5.298, 5.8, 22.875], [1.998, 7.547, 17.077], [8.108, 5.804, 22.829], [7.365, 0.745, 16.993], [5.706, 2.171, 17.054], [0.373, 4.053, 21.063], [6.958, 5.935, 19.132], [0.374, 7.553, 21.062], [0.052, 9.303, 22.875], [9.404, 7.552, 22.455], [1.823, 9.355, 19.083], [1.166, 2.232, 15.802], [5.967, 6.01, 17.23], [6.184, 9.573, 15.021], [0.841, 9.383, 17.187], [4.152, 4.05, 22.453], [8.154, 0.552, 20.87], [7.453, 7.486, 17.024], [8.11, 2.304, 22.83], [8.155, 7.551, 20.871], [0.364, 2.45, 17.69], [1.857, 5.949, 19.271], [6.741, 2.303, 21.355], [4.351, 9.18, 19.286], [10.05, 8.003, 17.877], [4.237, 5.619, 18.324], [2.903, 0.553, 20.866], [5.626, 0.553, 21.063], [9.406, 0.551, 22.453], [0.375, 0.552, 21.059], [1.489, 5.804, 21.349], [3.319, 7.568, 18.687], [5.3, 2.302, 22.879], [6.742, 9.302, 21.352], [8.343, 0.727, 18.765], [5.628, 7.552, 21.062], [9.404, 4.052, 22.456], [8.109, 9.305, 22.828], [8.394, 7.457, 18.82], [2.901, 4.053, 20.868], [0.051, 5.803, 22.877], [5.304, 7.189, 12.744], [7.684, 1.048, 13.846], [8.119, 3.882, 13.704], [10.245, 2.521, 11.236], [1.836, 6.737, 15.157], [4.934, 0.266, 17.407], [4.094, 8.924, 14.09], [10.412, 3.958, 14.456], [1.459, 9.61, 12.669], [4.909, 8.487, 10.514], [9.419, 3.704, 17.042], [8.532, 6.523, 15.507], [5.08, 3.143, 11.886], [2.986, 3.057, 9.57]]}, "structure_after_r2SCAN": {"cell_angstrom": [10.5, 10.5, 28.0], "elements": "O O O O O O O O O Si O O Si Si O Si Si Si O O O O O O O Si O O O O O Si O O O O O O O O O O Si Si Si O Si O O O Si O O O Si Si O O Si Si Si O Si O Si Si O O Si O Si Si O Hf O O O O O O O Hf Hf O O O Hf Hf O Hf O O O Hf Hf O Hf O O O Hf O O O O O O Hf O O O O Hf O O Hf O Hf Hf O O O O Hf O Hf O O O O O Hf O Hf Hf O Hf Hf O Hf O Hf O O O Sr O Sr Li O Sr Sr O O O Li Li Li", "tags": "10010001001010111010110111011000110111100011001000000010111011111011000022212112122111212112221111111212121121222111112212211211122222122122212211111111111111", "positions_angstrom": [[4.036, 2.804, 15.686], [7.977, 2.748, 6.748], [0.426, 9.484, 7.33], [0.088, 1.652, 13.316], [2.584, 2.646, 5.62], [4.185, 0.449, 6.081], [9.515, 9.741, 5.143], [2.049, 7.597, 11.454], [2.039, 4.202, 7.646], [7.746, 1.691, 7.943], [0.637, 10.087, 15.032], [6.371, 1.012, 7.486], [2.236, 0.63, 9.378], [0.568, 9.525, 5.704], [5.417, 4.841, 13.365], [5.261, 4.919, 9.54], [1.918, 5.947, 11.431], [9.56, 9.828, 8.118], [6.446, 10.538, 10.026], [1.297, 8.131, 5.206], [8.743, 6.385, 9.839], [3.804, 0.296, 9.678], [8.597, 4.931, 5.506], [10.124, 8.144, 11.53], [7.588, 2.254, 9.462], [2.709, 1.955, 15.504], [0.085, 3.268, 6.118], [6.879, 5.987, 15.156], [7.452, 8.093, 11.248], [8.351, 9.051, 7.362], [9.152, 0.88, 7.948], [5.559, 10.349, 6.739], [2.639, 0.991, 14.154], [0.795, 5.125, 12.186], [2.138, 6.81, 7.382], [1.726, 1.901, 10.18], [1.404, 9.775, 9.936], [6.266, 1.854, 11.975], [1.744, 5.551, 9.835], [9.245, 4.48, 8.09], [2.243, 1.184, 7.772], [7.773, 6.522, 7.457], [8.882, 7.899, 10.496], [5.931, 7.528, 11.184], [9.147, 3.828, 6.582], [1.614, 5.299, 5.323], [6.842, 4.612, 14.222], [8.038, 7.598, 5.121], [1.598, 0.23, 5.37], [6.657, 4.666, 8.717], [1.607, 3.85, 6.128], [4.051, 5.562, 8.64], [10.165, 6.702, 6.486], [6.602, 9.758, 5.6], [7.188, 1.293, 10.792], [1.216, 6.734, 6.047], [2.504, 0.89, 16.792], [3.556, 6.793, 14.368], [5.098, 9.847, 9.514], [2.69, 1.112, 6.203], [4.375, 6.097, 13.186], [3.402, 5.548, 12.001], [1.082, 8.895, 11.302], [5.827, 6.086, 10.541], [1.073, 0.476, 13.726], [8.066, 5.465, 8.638], [4.697, 3.626, 10.228], [9.299, 9.126, 9.527], [8.619, 6.443, 6.084], [5.19, 9.317, 7.971], [2.451, 5.576, 8.394], [8.099, 9.102, 5.75], [5.765, 4.626, 20.818], [4.295, 8.127, 22.205], [3.0, 2.88, 22.58], [4.35, 3.001, 18.374], [5.442, 9.876, 22.631], [6.56, 4.575, 17.327], [1.862, 2.845, 18.976], [8.294, 4.628, 20.628], [7.074, 2.74, 18.932], [6.882, 6.376, 21.109], [1.631, 2.879, 21.105], [10.24, 0.988, 17.514], [0.076, 6.627, 15.464], [1.648, 4.773, 17.22], [1.632, 9.878, 21.103], [0.641, 6.589, 17.329], [0.193, 2.876, 22.632], [3.574, 0.952, 18.593], [9.563, 6.206, 18.538], [3.0, 9.881, 22.578], [2.998, 6.382, 22.579], [4.295, 1.126, 22.208], [8.297, 4.52, 18.426], [9.579, 2.979, 18.978], [3.144, 4.594, 18.558], [8.609, 0.961, 11.453], [7.559, 9.879, 18.798], [6.59, 3.223, 15.041], [6.363, 9.872, 16.731], [3.045, 8.128, 20.621], [4.948, 8.327, 16.864], [5.44, 6.376, 22.63], [2.106, 8.116, 16.837], [8.249, 6.379, 22.584], [7.493, 1.248, 16.761], [5.819, 2.689, 16.825], [0.515, 4.629, 20.819], [7.058, 6.493, 18.891], [0.516, 8.129, 20.818], [0.193, 9.878, 22.631], [9.546, 8.128, 22.211], [1.955, 9.927, 18.869], [1.3, 2.743, 15.583], [6.067, 6.536, 16.971], [6.302, 10.033, 14.837], [0.951, 9.93, 17.007], [4.294, 4.626, 22.209], [8.295, 1.128, 20.626], [7.557, 8.015, 16.781], [8.251, 2.88, 22.585], [8.296, 8.127, 20.626], [0.472, 2.999, 17.461], [1.981, 6.522, 19.032], [6.882, 2.878, 21.11], [4.476, 9.735, 19.032], [10.17, 8.561, 17.716], [4.345, 6.169, 18.079], [3.045, 1.128, 20.622], [5.767, 1.128, 20.818], [9.548, 1.127, 22.209], [0.516, 1.128, 20.814], [1.63, 6.38, 21.105], [3.448, 8.124, 18.433], [5.442, 2.877, 22.635], [6.883, 9.878, 21.108], [8.468, 1.281, 18.526], [5.769, 8.127, 20.817], [9.545, 4.627, 22.212], [8.251, 9.88, 22.583], [8.488, 7.995, 18.578], [3.042, 4.628, 20.624], [0.192, 6.378, 22.633], [5.336, 7.389, 12.696], [7.853, 1.39, 13.802], [8.186, 4.358, 13.399], [10.205, 2.744, 11.096], [1.83, 7.276, 14.91], [5.055, 0.812, 17.194], [4.246, 9.269, 13.928], [10.424, 4.436, 14.306], [1.451, 9.858, 12.567], [4.91, 8.558, 10.476], [9.465, 4.174, 16.779], [8.612, 7.079, 15.253], [5.164, 3.288, 11.965], [3.053, 3.108, 9.708]]}, "run_times": ["melt and quench of 2 cells with the learned potential PET-MAD, 64 runs (158 atoms): 2,682 to 5,552 s each on 4 vCPUs (AMD EPYC, Intel Xeon).", "r²SCAN relaxation, 128 runs (158 atoms): 75 to 1,528 s each on 16 vCPUs (AMD EPYC, Intel Xeon).", "HSE06 single point, 4 runs (158 atoms): 374 to 922 s each on 16 vCPUs (AMD EPYC, Intel Xeon)."]}